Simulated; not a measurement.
{"formula": "ErCuS2", "space_group": "Pnma", "property": "band gap", "method": {"name": "HSE06, without phonons or spin–orbit coupling", "program": "our DFT code", "known_error": "In our tests on 80 compounds of Cu or Ag, HSE06 missed the measured gap by 0.35 eV on average, and was usually too narrow."}, "notes": ["HSE06's band edges were sought on its k-mesh, at points where the ground state's bands lie at or near their edges, and where its own levels pointed to a narrower gap. So a place that symmetry doesn't fix is usually taken from those bands, and is only rough.", "Real 4f levels can lie within the gap, and absorb light below it.", "Coordinates of k are in the reciprocal axes of the conventional cell.", "The remaining notes are on the crystal's structure and ground state.", "Er is calculated as trivalent, with its 4f electrons held in the core, so their moment and levels are left out. Its PAW file is pslibrary's, regenerated with an added f projector that was set by agreement with VASP."], "structure": {"cell": {"a": 13.279, "b": 3.911, "c": 6.214}, "sites": [["Er", "4c", 0.1341, 0.25, 0.0003], ["Cu", "4c", 0.4556, 0.25, 0.1216], ["S", "4c", 0.2956, 0.25, 0.2594], ["S", "4c", 0.4604, 0.25, 0.744]], "relaxed_in": "r²SCAN", "starting_structure": "a calculated one from the Materials Project"}, "values": {"band_gap_eV": 2.65, "gap_type": "indirect", "valence_top_at": "Γ", "conduction_bottom_at": "near k = (0, 0, 0.3)", "least_direct_gap_eV": 2.73, "least_direct_gap_at": "Γ"}, "ground_state": {"method": "r²SCAN", "program": "our DFT code", "energy_above_hull_meV_per_atom": 0, "band_gap_eV": 1.91, "magnetic_order_without_4f_moments": "none"}, "notes_on_the_results": {"notes": ["The remaining notes are on the crystal's structure and ground state.", "The crystal's relaxation began in space group P2_12_12_1 with 16 atoms in the primitive cell, and ended within 0.03 Å of the higher symmetry of space group Pnma."]}, "run_times": {"this_property": ["Our DFT code, HSE06 single point with band energies (16 atoms, 30 k-points, bands at 6 k-points): 3.2 min on 16 vCPUs (AMD EPYC)."]}}